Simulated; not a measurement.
{"formula": "CaCo2P2", "space_group": "I4/mmm", "property": "surface energy and work function", "of": {"face": "(1 0 1)", "termination": "P, with Co at 0.41 Å beneath it as cut"}, "method": {"name": "r²SCAN on a slab", "program": "dft", "known_error": "In our r²SCAN tests on four faces of Fe and Ni, work functions were 0.25 to 1.0 eV too low, and Fe's mean surface energy matched measurement; other magnets' are untested."}, "notes": ["Those differ slightly, which adds to the error of any difference between the runs, and can by itself fail a check.", "The slab was started in the crystal's magnetic order, and no other was tried at the face.", "The surface stress is rough: in our test on one face of a metal, it went from 0.8 to 1.9 N/m with the mesh and the thickness.", "The moments are sizes, for each element's outermost atoms, however deep those lie. Each is within a sphere whose radius is about 0.4 of its atom's shortest bond, so a change in that bond at the face changes the value by that alone.", "The cut breaks 20.3 Ca–P (3.00 Å), 10.1 Co–Co (2.72 Å), 10.1 Co–P (2.22 Å) and 5.1 P–P (2.55 Å) bonds per nm², for the two new faces together.", "The slab is bare and stoichiometric. A learned potential (PET-OMat) chose its cut and starting positions, from which r²SCAN relaxed it. A reconstruction may have been missed, and no other thickness was tried.", "The remaining notes are on the crystal's structure and ground state.", "r²SCAN can give a metal moments that are too large, or that the real one lacks, and can choose the wrong order."], "structure": {"cell": {"a": 3.84, "c": 9.527}, "sites": [["Ca", "2a", 0, 0, 0], ["Co", "4d", 0, 0.5, 0.25], ["P", "4e", 0, 0, 0.366]], "relaxed_in": "r²SCAN", "starting_structure": "a calculated one from the Materials Project", "slab": {"atoms": 15, "thickness_A": 10.7, "surface_cell": {"a": 3.84, "b": 5.48, "gamma": 110.5}}}, "values": {"surface_energy_J_per_m2": 1.39, "work_function_eV": 4.78, "tensile_surface_stress_averaged_over_directions_N_per_m": 0.9, "outer_atoms_move_out_from_slab_middle_A": {"P": 0.0}, "moment_within_spheres_of_topmost_atoms_μB": {"Co": 0.1}, "their_moment_within_spheres_in_the_crystal_μB": {"Co": 0.73}}, "ground_state": {"method": "r²SCAN", "program": "dft", "energy_above_hull_meV_per_atom": 0, "magnetic_order": "ferromagnetic"}, "run_times": {"this_property": ["The learned potential PET-OMat, first guess at the structure, which DFT may not use (5 atoms): 8 s on 4 vCPUs (Intel Xeon).", "The learned potential PET-OMat, screening and relaxations of candidate slabs, 3 runs (at most 96 atoms): from 30 s (1 face) to 2.2 min (12 faces) on 16 vCPUs (AMD EPYC), summing to 3.3 min.", "r²SCAN relaxation in a fixed cell, 4 runs (spin-polarised, cell with vacuum, 4 steps): from 14 s to 46 s (both of those: 15 atoms, 100 k-points) on 16 vCPUs, summing to 2.1 min.", "r²SCAN single point, 4 runs (spin-polarised): from 64 s (15 atoms, 225 k-points, cell with vacuum) to 2.7 min (5 atoms, 4,275 k-points) on 4 vCPUs, summing to 6.2 min.", "r²SCAN single point, 4 runs (spin-polarised): from 21 s (10 atoms, 1,400 k-points) to 2.5 min (30 atoms, 100 k-points, cell with vacuum) on 16 vCPUs, summing to 5.4 min.", "r²SCAN relaxation in a fixed cell (25 atoms, 50 k-points, spin-polarised, cell with vacuum, 5 steps): 11 min on 16 vCPUs (Intel Xeon).", "Together these used 6.1 vCPU-hours.", "These runs were for 4 cuts of its faces together."]}}